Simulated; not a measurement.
{"formula": "Sc6Pd5Sn", "space_group": "Cmmm", "property": "relaxed structure and formation energy", "method": {"name": "r²SCAN", "program": "dft", "known_error": "On alloys and other crystals with few anions or none in our tests, it missed measured formation enthalpies by 0.05 eV per atom and volumes by 1.5% on average. Its competing phases and elements may have used any of our builds. Put on one zero, their energies agreed within 0.13 meV per atom in nine of ten, but about one magnetic run in fifty ended in another state."}, "notes": ["A learned potential took the relaxation's first steps, and DFT finished it. No distortion of lower symmetry was looked for, except any that an order of spins or orbitals brings, so the crystal may be unstable against one.", "The values with spin–orbit coupling rest on a further run, with no atom moved. All the others leave it out.", "The hull is built from a list of measured and predicted phases of these elements, in the same method. Most of those were relaxed by a learned potential and then loosely by DFT, which in a few left the potential's cell as it was.", "In our tests the cohesive energies of 22 transition metals missed by 0.4 eV per atom on average, and a compound carries its elements' errors in proportion.", "The states at the Fermi level are averaged over about 0.1 eV.", "A label such as Sc1 counts that element's sites, in the structure's order.", "The formation energy is relative to hcp Sc (ferromagnetic in r²SCAN, unlike the real metal; the moments lower that metal by about 40 meV per Sc atom), fcc Pd (ferromagnetic in r²SCAN, unlike the real metal; the moments lower that metal by about 10 meV per Pd atom) and grey Sn.", "Our list of phases has no other structure of this formula, so none was compared.", "r²SCAN puts grey tin, the reference for Sn, about 0.1 eV per atom too far below white tin, the metal (against the real difference in Mehl et al., arXiv:2010.07168). So a metal's formation energy can be about 0.1 eV too high for each Sn atom, as our fit to measured intermetallics also finds, with a wide scatter. That changes its energy above the hull only where elemental Sn is a competing phase."], "values": {"formation_energy_eV_per_atom": -0.851, "energy_above_hull_meV_per_atom": 35, "cohesive_energy_eV_per_atom": 4.84, "band_gap_eV": 0.0, "states_at_fermi_level_per_eV_per_atom": 0.63, "unenhanced_sommerfeld_coefficient_mJ_per_K2_per_mol_of_atoms": 1.49, "density_g_per_cm3": 6.83, "volume_Å3_per_atom": 18.65, "magnetic_order": "none", "formation_energy_with_spin_orbit_eV_per_atom": -0.849, "band_gap_with_spin_orbit_eV": 0.0, "states_at_fermi_level_with_spin_orbit_per_eV_per_atom": 0.64, "dimensions_of_bonding": 3, "is_polar": false, "nearest_neighbours_Å": {"Sc–Pd": 2.81, "Sc–Sn": 2.95}, "neighbours": {"Sc1": "6 Pd (2 at 2.83, 2 at 2.84 and 2 at 2.85 Å), 2 Sn at 2.95 Å and 6 Sc (1 at 3.13, 4 at 3.41 and 1 at 3.54 Å)", "Sc2": "7 Pd at 2.81 to 2.95 Å, 1 Sn at 2.98 Å and 6 Sc at 3.22 to 3.41 Å", "Pd1": "8 Sc (4 at 2.84 and 4 at 2.95 Å), 4 Pd at 3.34 Å and 2 Sn at 3.34 Å", "Pd2": "8 Sc (2 at 2.81, 2 at 2.83 and 4 at 2.88 Å) and 6 Pd (4 at 3.34 and 2 at 3.36 Å)", "Pd3": "8 Sc (2 at 2.85, 4 at 2.92 and 2 at 2.94 Å), 2 Sn at 3.25 Å and 2 Pd at 3.34 Å", "Sn": "8 Sc (4 at 2.95 and 4 at 2.98 Å) and 6 Pd (4 at 3.25 and 2 at 3.34 Å)"}, "lowest_mixture_of_other_formulas": [{"formula": "ScPd", "space_group": "Pm-3m", "share_of_atoms": 0.7, "formation_energy_eV_per_atom": -0.908, "structure_is_from": "the Materials Project"}, {"formula": "Sc2Pd2Sn", "space_group": "P4/mbm", "share_of_atoms": 0.167, "formation_energy_eV_per_atom": -0.9, "structure_is_by_analogy": true}, {"formula": "Sc5Sn3", "space_group": "P6_3/mcm", "share_of_atoms": 0.133, "formation_energy_eV_per_atom": -0.753, "structure_is_from": "the Materials Project"}], "energy_above_that_mixture_meV_per_atom": 35}, "structure": {"cell": {"a": 4.726, "b": 14.188, "c": 6.675}, "sites": [["Sc", "4k", 0, 0, 0.2347], ["Sc", "8n", 0, 0.3272, 0.2456], ["Pd", "2b", 0.5, 0, 0], ["Pd", "4i", 0, 0.166, 0], ["Pd", "4j", 0, 0.1577, 0.5], ["Sn", "2c", 0.5, 0, 0.5]], "relaxed_in": "r²SCAN", "before_relaxation": {"source": "a calculated one from the Alexandria database", "space_group": "Cmmm", "cell": {"a": 4.796, "b": 14.378, "c": 6.579}, "sites": [["Sc", "4k", 0, 0, 0.2364], ["Sc", "8n", 0, 0.327, 0.2459], ["Pd", "2b", 0.5, 0, 0], ["Pd", "4i", 0, 0.1656, 0], ["Pd", "4j", 0, 0.1588, 0.5], ["Sn", "2c", 0.5, 0, 0.5]]}}, "notes_on_the_results": {"notes": ["The relaxed crystal is itself among the listed phases, one from Alexandria.", "No lower state came from starting with parallel or opposed spins."]}, "run_times": {"relaxation_and_ground_state": ["The learned potential PET-MAD, first guess at the structure, which DFT may not use (12 atoms): 16 s on 4 vCPUs (AMD EPYC).", "r²SCAN single point, 10 runs (12 atoms): from 10 s (144 k-points, light settings) to 31 s (144 k-points, spin-polarised, light settings) on 4 vCPUs (AMD EPYC), summing to 3.7 min.", "r²SCAN single point, 3 runs (spin-polarised, light settings): from 17 s (12 atoms, 144 k-points) to 22 s (24 atoms, 80 k-points) on 16 vCPUs (AMD EPYC), summing to 59 s.", "r²SCAN relaxation, 2 runs (12 atoms, 5 steps): 18 s (162 k-points) and 18 s (384 k-points) on 16 vCPUs (AMD EPYC).", "r²SCAN single point with band energies (12 atoms, 192 k-points, bands at 190 k-points): 14 s on 16 vCPUs (AMD EPYC).", "r²SCAN single point with density of states (12 atoms, 72 k-points, 576-point k-mesh for the density of states): 11 s on 16 vCPUs (AMD EPYC).", "r²SCAN+SOC single point with density of states (12 atoms, 72 k-points, 576-point k-mesh for the density of states): 29 s on 16 vCPUs (AMD EPYC).", "Together these used 55 vCPU-minutes."]}}